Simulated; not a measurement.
{"formula": "Pb2O(SO4)", "space_group": "C2/m", "property": "Seebeck coefficient against doping and temperature", "of": {"carriers": "electrons"}, "method": {"name": "Boltzmann equation at a constant relaxation time, on HSE06's bands with spin–orbit coupling, as our own script fitted them to its levels and r²SCAN's", "program": "The DFT code and BoltzTraP2 26.3.1", "known_error": "In our only tests with gaps over 1 eV in r²SCAN, on three oxides and TiCoSb, whose gaps reach 2.2 eV, it fell short of all 14 measured coefficients, typically by a third."}, "notes": ["BoltzTraP2 interpolated the bands from 256 k-points that symmetry leaves distinct, and misses further points near the edges by about 1 meV.", "Each mass is that of one parabolic band with as many electrons and the same conductivity or Seebeck coefficient.", "The values without an axis are for grains of all orientations side by side. In so low a symmetry the axes are the conductivity's principal ones, which are found anew at each doping and temperature.", "While one sign of carrier conducts, the coefficient depends on how the relaxation time changes with energy, and not on its length. The second set of values has scattering in proportion to the density of states, which in doped crystals missed measurements by more, nearly always falling short, and sometimes had the wrong sign.", "The highest power factor is sought among the dopings of 10¹⁷ to 10²¹ per cm³ that give the coefficient the carriers' own sign, and leave the Fermi level within 0.5 eV of the gap.", "Doping only moves the Fermi level in the static crystal's bands, which is crude at 10²¹ per cm³. Phonon drag and polarons are left out, and whether the crystal can be so doped or so heated isn't calculated.", "The remaining notes are on the crystal's structure and ground state.", "The gap in r²SCAN is typically 20 to 30% too narrow, by our tests.", "With spin–orbit coupling a gap in r²SCAN is usually too narrow, so it needn't be nearer the real one than the gap without."], "structure": {"cell": {"a": 13.809, "b": 5.704, "c": 7.077, "beta": 115.48}, "sites": [["Pb", "4i", 0.0265, 0, 0.2723], ["Pb", "4i", 0.3538, 0, 0.8957], ["S", "4i", 0.3315, 0, 0.3418], ["O", "4g", 0, 0.2471, 0], ["O", "4i", 0.2146, 0, 0.2871], ["O", "4i", 0.3946, 0, 0.5722], ["O", "8j", 0.1429, 0.2882, 0.7504]], "relaxed_in": "r²SCAN", "starting_structure": "a measured one from the Crystallography Open Database"}, "values": {"net_doping_per_cm3": [1e+18, 1e+19, 1e+20, 1e+21], "seebeck_coefficient_microvolt_per_K": {"300 K": [-456, -262, -101, -23], "600 K": [-550, -353, -170, -48], "900 K": [-606, -409, -219, -73]}, "seebeck_coefficient_with_scattering_by_density_of_states_microvolt_per_K": {"300 K": [-402, -211, -64, 29], "600 K": [-492, -296, -117, 25], "900 K": [-543, -346, -156, 7]}, "seebeck_coefficient_by_axis_microvolt_per_K": {"best conducting": {"300 K": [-458, -264, -104, -38], "600 K": [-558, -361, -180, -68], "900 K": [-621, -424, -235, -90]}, "second": {"300 K": [-454, -260, -97, -2], "600 K": [-542, -345, -159, -17], "900 K": [-591, -393, -201, -45]}, "third": {"300 K": [-457, -263, -103, -1], "600 K": [-549, -352, -167, -25], "900 K": [-600, -402, -210, -60]}}, "conductivity_over_relaxation_time_1e18_per_ohm_m_s": {"300 K": [0.04, 0.4, 3.7, 23], "600 K": [0.036, 0.36, 3.4, 21], "900 K": [0.032, 0.31, 3.0, 19]}, "conductivity_over_relaxation_time_by_axis_1e18_per_ohm_m_s": {"best conducting": {"300 K": [0.052, 0.52, 4.9, 39], "600 K": [0.049, 0.49, 4.7, 37], "900 K": [0.045, 0.45, 4.3, 32]}, "second": {"300 K": [0.051, 0.5, 4.6, 21], "600 K": [0.045, 0.44, 4.1, 19], "900 K": [0.037, 0.37, 3.4, 16]}, "third": {"300 K": [0.017, 0.17, 1.6, 7.8], "600 K": [0.015, 0.15, 1.5, 7.2], "900 K": [0.013, 0.13, 1.2, 6.6]}}, "fermi_level_above_the_conduction_band_bottom_eV": {"300 K": [-0.07, -0.01, 0.09, 0.36], "600 K": [-0.2, -0.08, 0.07, 0.34], "900 K": [-0.36, -0.18, 0.02, 0.31]}, "conductivity_mass_in_electron_masses": {"300 K": [0.71, 0.71, 0.76, 1.2], "600 K": [0.77, 0.78, 0.82, 1.3], "900 K": [0.89, 0.9, 0.95, 1.5]}, "seebeck_mass_in_electron_masses": {"300 K": [0.75, 0.75, 0.78, 0.76], "600 K": [0.78, 0.78, 0.79, 0.8], "900 K": [0.8, 0.8, 0.81, 0.84]}, "highest_power_factor_over_relaxation_time_1e10_W_per_m_K2_s": {"300 K": 3.9, "600 K": 10, "900 K": 16}, "doping_at_that_power_factor_per_cm3": {"300 K": 6e+19, "600 K": 1e+20, "900 K": 2e+20}, "seebeck_coefficient_at_that_power_factor_microvolt_per_K": {"300 K": -130, "600 K": -146, "900 K": -159}, "gap_of_these_bands_eV": 4.16}, "ground_state": {"method": "r²SCAN", "program": "dft", "energy_above_hull_meV_per_atom": 0, "magnetic_order": "none"}, "notes_on_the_results": {"notes": ["The bands are r²SCAN's, corrected by a fit to HSE06's own levels at 37 k-points. Near the edges the fit misses a point that is left out of it by about 5 meV, on average.", "The bands have a gap of 4.16 eV, against a gap of 3.45 eV in r²SCAN with spin–orbit coupling.", "Within 0.3 eV of their bottom, the conduction bands have minima at the zone-boundary point k = (1, 0, −0.5) (one valley). Here k is in the reciprocal axes of the conventional cell. Valleys with a barrier of under 15 meV between them count as one."]}, "run_times": {"this_property": ["r²SCAN+SOC single point with band energies, 6 runs (16 atoms, 48 k-points): from 14 s (bands at 7 k-points) to 42 s (bands at 107 k-points) on 16 vCPUs (AMD EPYC), summing to 2.8 min.", "Gaussian-process model of a hybrid's correction to the bands, 3 runs: 2 s each on 4 vCPUs (AMD EPYC), summing to 6 s.", "HSE06+SOC single point with band energies, 2 runs (16 atoms, 16 k-points, light settings): 84 s (bands at 12 k-points) and 1.7 min (bands at 18 k-points) on 16 vCPUs (AMD EPYC).", "BoltzTraP2, band interpolation and Boltzmann transport (16 atoms, 9 bands, 256 irreducible k-points): 7 s on 4 vCPUs (AMD EPYC).", "BoltzTraP2, band interpolation and search for valleys (16 atoms, 9 bands, 256 irreducible k-points): 3 s on 4 vCPUs (AMD EPYC).", "Together these used 95 vCPU-minutes."]}}